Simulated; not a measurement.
{"formula": "AlN", "space_group": "P6_3mc", "property": "point defect", "of": {"defect": "N vacancy"}, "method": {"name": "r²SCAN supercell at one k-point, searched from several starting structures in PBEsol, corrected for its size, and set against HSE06's band edges, with the energies of the states that are stable or nearly so from a larger supercell of 156 atoms", "program": "VASP 6.6.1, with our DFT code for the band edges and the permittivity, and pydefect 0.10.1 for the correction", "known_error": "Seven anion vacancies' levels were 0.6 eV from measured ones on average; formation energies were 0.5 eV off for Schottky and Frenkel pairs, nearly all in halides, and a like calculation of neutral oxygen vacancies was 0.8 eV off; those tests had no larger supercell."}, "notes": ["Charges from +3 to −3 were calculated, in a supercell of 64 atoms whose images lie 9.6 Å apart. There, at one mean-value k-point, away from Γ, VASP relaxed 19 defect structures with PBEsol, and then, with r²SCAN, the best at each charge that the defect held. A relaxation stops, often at its first step in the second functional, once it is predicted to gain under 4 meV more in the first or 8 meV in the second, and that gain is counted. One that runs out of steps may have up to 50 meV left. The size correction (after Kumagai and Oba) uses a static permittivity of 7.7 to 9.1 by axis.", "The remaining notes are on the crystal's structure and ground state.", "The gap in r²SCAN is typically 20 to 30% too narrow, by our tests."], "caution": "Some of these results are doubtful; see the notes after them.", "values": {"host_band_gap_eV": 5.6, "stable_charges": [3, 2, 1, 0, -1, -2], "transition_levels": [{"charges": "+3/+2", "above_valence_band_eV": 0.85, "below_conduction_band_eV": 4.75}, {"charges": "+2/+1", "above_valence_band_eV": 1.05, "below_conduction_band_eV": 4.55}, {"charges": "+1/0", "above_valence_band_eV": 4.27, "below_conduction_band_eV": 1.33}, {"charges": "0/-1", "above_valence_band_eV": 4.96, "below_conduction_band_eV": 0.64}, {"charges": "-1/-2", "above_valence_band_eV": 5.43, "below_conduction_band_eV": 0.17}], "formation_energy_with_fermi_level_at_valence_band_top_eV": {"+3": -2.91, "+2": -2.06, "+1": -1.01, "0": 3.26, "-1": 8.22, "-2": 13.65, "-3": 19.68}, "formation_energy_with_fermi_level_in_mid_gap_eV": 1.79, "growth_for_these_energies": {"favours_the_defect": "most", "chemical_potentials_from_elements_at_0_K_eV": {"N": -3.26}, "in_equilibrium_with": ["elemental Al"]}, "opposite_growth": {"chemical_potentials_from_elements_at_0_K_eV": {"N": -1.03}, "in_equilibrium_with": ["N₂ gas at 1000 K and 1 bar"], "adds_to_formation_energy_eV": 2.23}, "unpaired_electrons": {"+3": 0, "+2": 1, "+1": 0, "0": 1, "-1": 0, "-2": 1}, "capture_of_a_carrier": {"charge_before": 0, "captures": "hole", "zero_phonon_line_eV": 4.27, "relaxation_energy_eV": 0.94, "mean_phonon_energy_meV": 67, "huang_rhys_factor": 14.2, "classical_barrier_to_nonradiative_capture_eV": 2.92, "emission_peak_if_radiative_eV": 3.32, "emission_width_at_300_K_eV": 0.64}}, "structure": {"cell": {"a": 3.107, "c": 4.979}, "sites": [["Al", "2b", "1/3", "2/3", 0], ["N", "2b", "1/3", "2/3", 0.3816]], "relaxed_in": "r²SCAN", "starting_structure": "a measured one from the Crystallography Open Database"}, "ground_state": {"method": "r²SCAN", "program": "our DFT code", "energy_above_hull_meV_per_atom": 0, "magnetic_order": "none"}, "notes_on_the_results": {"notes": ["Aligned by the mean electrostatic potential, HSE06's valence-band top lies 0.67 eV below r²SCAN's, and its conduction-band bottom 0.02 eV above r²SCAN's, whose gap is 4.91 eV with the supercell's settings. Unless it is said below, a deep level stays put while those edges move, so its depth changes by that edge's shift.", "With r²SCAN, VASP also relaxed the states that are stable or nearly so in a larger supercell, of 156 atoms whose images lie 12.3 Å apart, and corrected them likewise. That changed their energies by −0.06 eV at +3, +0.01 eV at +2, +0.02 eV at +1, +0.03 eV at 0, +0.05 eV at −1, +0.13 eV at −2 and +0.21 eV at −3. The results include those changes, while the structures, the relaxation that follows a capture and any other state's energy are the first cell's. Counting from the valence-band top, the first cell alone gave (+3/+2) at 0.78 eV; (+2/+1) at 1.04 eV; (+1/0) at 4.26 eV; (0/−1) at 4.93 eV; (−1/−2) at 5.35 eV.", "At a charge of +3, its 4 nearest Al (at first 1.89 Å away) move by 0.4 to 0.6 Å outwards. At a charge of +2, with one unpaired electron, its 4 nearest Al (at first 1.89 Å away) move by 0.2 to 0.4 Å outwards. At a charge of +1, its 4 nearest Al (at first 1.89 Å away) move about 0.05 Å outwards. At a charge of 0, with one unpaired electron, its 4 nearest Al (at first 1.89 Å away) move about 0.05 Å inwards. At a charge of −1, its 4 nearest Al (at first 1.89 Å away) move about 0.05 Å inwards.", "At a charge of 0 the defect can capture a hole from the valence-band top, which frees 4.27 eV. The atoms then move, by 1.7 amu^½ Å in mass-weighted distance, and give 0.94 eV to phonons, so the emission peaks at 3.32 eV. Of that relaxation, 0.26 eV is the correction for the cell's size, mostly for the ions' polarisation beyond it. The motion and its forces are only those within the cell. By the forces that set off that motion, the phonons' mean energy is 67 meV, and so the Huang–Rhys factor is 14. That makes the band 0.59 eV wide at half its height in the cold, and 0.64 eV at 300 K. The two states' parabolas cross 2.9 eV up, which is the classical barrier to capture without light. Any error in HSE06's gap passes into these energies. Stiff modes rule the phonons' mean energy, so the Huang–Rhys factor is a lower bound. In our tests in GaN, this method's emission peaks were 0.15 to 0.9 eV too low.", "That near the conduction-band bottom, and at so high a charge, (−1/−2) may not lie in the gap at all, given the error of the correction for the cell's size.", "N₂ is taken as no richer than at 1000 K and 1 bar, and all else is at 0 K. With the Fermi level less than 1.03 eV above the valence-band top its energy is below zero, so it would form until it had pushed the Fermi level back.", "The size correction reaches 2.3 eV in the first supercell, so the energy at a charge of +3 and −3 is less sure. The charge +2 is stable by only 0.10 eV, which is within this method's error, so it may not be stable at all. Its structure at a charge of −2 isn't described here, and may differ by bonds that are broken or made. HSE06 often makes so wide a gap too narrow, by a few tenths of an eV or, in the widest, by over 2 eV, so levels may lie further from one edge or both than is given, and one just inside the true gap may be missed. The edges' error also passes into the formation energies of charged states, and of those with a shallow or localised carrier.", "The remaining notes are on the crystal's structure and ground state.", "Only estimates put some other structures of this formula higher, so one may still be lower. They rest partly on a stored DFT result in our DFT code's r²SCAN, and partly on structures that a learned potential relaxed, and DFT didn't."]}, "run_times": {"this_property": ["Our DFT code, r²SCAN single point (4 atoms, 320 k-points): 4 s on 4 vCPUs (AMD EPYC).", "Our DFT code, HSE06 single point (4 atoms, 144 k-points): 3 s on 16 vCPUs (AMD EPYC).", "Our DFT code, r²SCAN single point with band energies (4 atoms, 600 k-points, bands at 4 k-points): 4 s on 4 vCPUs (AMD EPYC).", "Our DFT code, r²SCAN DFPT Γ-point phonons, permittivity and Born charges with their ground state (4 atoms, 320 k-points, 320-point k-mesh for the density and further k-points of its own for the field's response): 8 s on 4 vCPUs (Intel Xeon).", "pydefect, finite-size charge corrections, 30 runs: 2 to 4 s each on 4 vCPUs (Intel Xeon), summing to 63 s.", "Its runs, timed or not, include those on the perfect crystal, and any on an element, but not those behind its hull of competing phases."]}}